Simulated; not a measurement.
{"formula": "Hf6MoFe5", "space_group": "Cmmm", "property": "relaxed structure and formation energy", "method": {"name": "r²SCAN", "program": "our DFT code", "known_error": "On magnetic metals in our tests, it missed measured formation enthalpies by 0.08 eV per atom and volumes by 2% on average. Its competing phases and elements may have used any of our builds. Put on one zero, their energies agreed within 0.13 meV per atom in nine of ten, but about one magnetic run in fifty ended in another state."}, "notes": ["A learned potential took the relaxation's first steps, and DFT finished it. No distortion of lower symmetry was looked for, except any that an order of spins or orbitals brings, so the crystal may be unstable against one.", "The values with spin–orbit coupling rest on a further run, with no atom moved and the spins started along c. All the others leave it out. In our tests on six compounds, our DFT code and VASP differed by 0.01 eV per atom on average in the coupling's effect on the formation energy.", "The hull is built from a list of measured and predicted phases of these elements, in the same method. Most of those were relaxed by a learned potential and then loosely by DFT, which in a few left the potential's cell as it was.", "In our tests the cohesive energies of 22 transition metals missed by 0.4 eV per atom on average, and a compound carries its elements' errors in proportion.", "The states at the Fermi level are averaged over about 0.1 eV.", "A label such as Hf1 counts that element's sites, in the structure's order.", "The formation energy is relative to hcp Hf, bcc Mo and ferromagnetic bcc Fe.", "Our list of phases has no other structure of this formula, so none was compared.", "r²SCAN puts the magnetic metals Cr, Fe and Co too low in energy beside many of their compounds, so one that has been made can seem unstable, most of all where that element is among its competing phases. In our tests, the formation energies of CoSb, Co₂P, Zr₂Co, HfCo₂, FeGe, FeSi and Cr₃Si lay about 0.1 to 0.2 eV per atom above measured ones, but those of Pt's alloys with Cr or Fe (CrPt₃, FePt, FePt₃ and Fe₃Pt) lay about as far below.", "r²SCAN can give a metal moments that are too large, or that the real one lacks, and can choose the wrong order."], "structure": {"cell": {"a": 4.498, "b": 13.599, "c": 6.282}, "sites": [["Hf", "4k", 0, 0, 0.2524], ["Hf", "8n", 0, 0.3299, 0.2499], ["Mo", "2b", 0.5, 0, 0], ["Fe", "2c", 0.5, 0, 0.5], ["Fe", "4i", 0, 0.1685, 0], ["Fe", "4j", 0, 0.1668, 0.5]], "relaxed_in": "r²SCAN", "before_relaxation": {"source": "a calculated one from the Alexandria database", "space_group": "Cmmm", "cell": {"a": 4.479, "b": 13.456, "c": 6.335}, "sites": [["Hf", "4k", 0, 0, 0.2546], ["Hf", "8n", 0, 0.3313, 0.2511], ["Mo", "2b", 0.5, 0, 0], ["Fe", "2c", 0.5, 0, 0.5], ["Fe", "4i", 0, 0.168, 0], ["Fe", "4j", 0, 0.1677, 0.5]]}}, "values": {"formation_energy_eV_per_atom": -0.07, "energy_above_hull_meV_per_atom": 111, "cohesive_energy_eV_per_atom": 5.66, "band_gap_eV": 0.0, "states_at_fermi_level_per_eV_per_atom": 0.6, "unenhanced_sommerfeld_coefficient_mJ_per_K2_per_mol_of_atoms": 1.42, "density_g_per_cm3": 12.5, "volume_Å3_per_atom": 16.01, "magnetic_order": "ferrimagnetic", "kind_of_order_is_decided_in_this_method": true, "net_moment_μB_per_formula_unit": 2.04, "formation_energy_with_spin_orbit_eV_per_atom": -0.081, "band_gap_with_spin_orbit_eV": 0.0, "states_at_fermi_level_with_spin_orbit_per_eV_per_atom": 0.61, "dimensions_of_bonding": 3, "is_polar": false, "nearest_neighbours_Å": {"Hf–Fe": 2.7, "Hf–Mo": 2.75}, "neighbours": {"Hf1": "6 Fe (2 at 2.73, 2 at 2.75 and 2 at 2.79 Å), 2 Mo at 2.75 Å and 6 Hf (1 at 3.11, 1 at 3.17 and 4 at 3.23 Å)", "Hf2": "7 Fe at 2.70 to 2.80 Å, 1 Mo at 2.80 Å and 6 Hf (2 at 3.13, 2 at 3.14 and 2 at 3.23 Å)", "Mo": "8 Hf (4 at 2.75 and 4 at 2.80 Å) and 6 Fe (2 at 3.14 and 4 at 3.21 Å)", "Fe1": "8 Hf (4 at 2.73 and 4 at 2.80 Å), 2 Mo at 3.14 Å and 4 Fe at 3.19 Å", "Fe2": "8 Hf (2 at 2.70, 4 at 2.74 and 2 at 2.79 Å), 4 Fe (2 at 3.14 and 2 at 3.16 Å) and 2 Mo at 3.21 Å", "Fe3": "8 Hf (2 at 2.72, 4 at 2.74 and 2 at 2.75 Å) and 6 Fe (2 at 3.14 and 4 at 3.19 Å)"}, "lowest_mixture_of_other_formulas": [{"formula": "HfFe2", "space_group": "Fd-3m", "share_of_atoms": 0.625, "formation_energy_eV_per_atom": -0.256, "structure_is_from": "the Materials Project"}, {"formula": "Hf", "share_of_atoms": 0.25}, {"formula": "HfMo2", "space_group": "Fd-3m", "share_of_atoms": 0.125, "formation_energy_eV_per_atom": -0.166, "structure_is_from": "the Materials Project"}], "energy_above_that_mixture_meV_per_atom": 111}, "run_times": {"relaxation_and_ground_state": ["The learned potential PET-OMat, first guess at the structure, which DFT may not use (12 atoms): 7 s on 4 vCPUs (AMD EPYC).", "Our DFT code, r²SCAN single point (12 atoms, 48 k-points, spin-polarised): 81 s on 16 vCPUs (AMD EPYC).", "Our DFT code, r²SCAN single point (12 atoms, 144 k-points, spin-polarised, light settings): 2.2 min on 4 vCPUs (Intel Xeon).", "Our DFT code, r²SCAN relaxation, 15 runs: from 18 s (12 atoms, 192 k-points, 5 steps) to 3.6 min (24 atoms, 288 k-points, spin-polarised, 4 steps) on 16 vCPUs, summing to 28 min.", "Our DFT code, r²SCAN single point, 13 runs (12 atoms, light settings): from 26 s (162 k-points) to 2.8 min (144 k-points, spin-polarised) on 4 vCPUs (Intel Xeon), summing to 18 min.", "Our DFT code, r²SCAN single point, 29 runs: from 16 s (24 atoms, 100 k-points, spin-polarised, light settings) to 3.5 min (24 atoms, 288 k-points, spin-polarised) on 16 vCPUs, summing to 43 min.", "Our DFT code, r²SCAN relaxation, with its SCF unconverged (12 atoms, 200 k-points, spin-polarised, 1 step): 3.9 min on 16 vCPUs (Intel Xeon).", "Our DFT code, r²SCAN relaxation (12 atoms, 200 k-points, spin-polarised, 10 steps): 33 min on 16 vCPUs (Intel Xeon).", "Our DFT code, r²SCAN single point with band energies (12 atoms, 576 k-points, bands at 214 k-points, spin-polarised): 1.9 min on 16 vCPUs (Intel Xeon).", "Our DFT code, r²SCAN single point with density of states (12 atoms, 135 k-points, 1,080-point k-mesh for the density of states, spin-polarised): 42 s on 16 vCPUs (Intel Xeon).", "Our DFT code, r²SCAN+SOC single point with density of states (12 atoms, 135 k-points, 1,080-point k-mesh for the density of states): 3.7 min on 16 vCPUs (Intel Xeon).", "Together these used 32 vCPU-hours."]}}